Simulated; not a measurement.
{"title": "HCl turning OH into H₂O, with H₂O as the proton's relay, on hydroxylated wurtzite ZnO(0001), with 5.6 bridging OH per nm²", "sort": "an anion's removal by an acid", "process": "chemical etching, by neutral molecules or atoms in a vacuum, with no ions, light or solvent", "equation": "*Zn + *OH + HCl(g) + H₂O(g) → *Zn–Cl + H₂O(g) + H₂O(g)", "notation": "A star marks an atom that is bound to the rest of the solid, a dot a dangling bond, and (g) one molecule or atom in the gas.", "surface": "hydroxylated wurtzite ZnO(0001), with 5.6 bridging OH per nm².", "molecules": ["HCl, hydrogen chloride", "H₂O, water"], "series": [{"series": "A molecule parts over two of the surface's atoms (the proton's relay: H₂O; the surface: hydroxylated wurtzite ZnO(0001), with 5.6 bridging OH per nm²; the atoms to which its halves are drawn: Zn and OH)", "what_changes": "the etchant", "here": "HCl"}, {"series": "A molecule parts over two of the surface's atoms (the etchant: HCl; the surface: hydroxylated wurtzite ZnO(0001), with 5.6 bridging OH per nm²; the atoms to which its halves are drawn: Zn and OH)", "what_changes": "the proton's relay", "here": "H₂O"}, {"series": "A molecule parts over two of the surface's atoms (the etchant: HCl; the proton's relay: H₂O; the atoms to which its halves are drawn: a cation and OH)", "what_changes": "the surface and its site", "here": "hydroxylated wurtzite ZnO(0001), with 5.6 bridging OH per nm²; Zn and OH"}], "method": {"slab": "The slab was cut from the bulk crystal, with 4 bilayers, of which the lowest 2 are held. It has one OH for every two top Zn, at places that were sought with the learned potential PET-MAD and ranked in r²SCAN+rVV10. Its back has H on half of the O, which fills its bands. For this record DFT relaxed all but the 54 held atoms of the slab's 114 (Zn₄₈H₁₂O₅₄), in a periodic cell of 11.17 by 11.17 Å at 120° (1.08 nm²) that is 27.5 Å high. The cell's sides and the held atoms' places were set beforehand, with our DFT code, another plane-wave PAW code.", "dft": "Plane-wave PAW DFT in VASP 6.6.1, with a cutoff of 500 eV, the Γ point alone, Gaussian smearing of 0.01 eV and a dipole correction. Each gas is one molecule in a box, at the same cutoff. The PAW datasets are VASP's Cl_h, H_GW, O_GW_new and Zn_GW, whose projectors are applied in real space on slabs. Structures were converged on r²SCAN+rVV10's own forces, to 0.03 eV/Å unless a doubt says otherwise, by our optimiser, in which a learned potential only chooses the next point. Each energy is then a single point from a fresh start, with its total moment held at a whole number. Where a closed shell on a slab had orbitals that polarise easily, or a narrow gap, a start with opposed moments was tried too, and a triplet if that won, if the gap was narrow or, in r²SCAN+rVV10, if one atom had filled and empty levels close together. A molecule with a small gap was tried at other total moments. Other methods began from r²SCAN+rVV10's moments, and on a slab kept an open shell's total. The lowest state is given, and that search can miss a lower one. The values in HSE06-D3(BJ), rev-vdW-DF2 and RPBE are such single points on r²SCAN+rVV10's structures, and not those methods' own minima or saddles. RPBE has no dispersion term, so can put a state that dispersion binds, as it does a large adsorbed molecule, far too high. Short launches in RPBE start each run, seed its spins, and print the charges of r²SCAN+rVV10's orbitals, which they then hold still. Their energies and forces, of which VASP can warn, aren't used. HSE06's exact exchange is on VASP's coarser grid (PRECFOCK = Fast), which by an estimate puts about 1% of such cases off by 0.02 to 0.05 eV, or over 10% of a small value.", "search": "Paths were searched with the potential PET-MAD (PET-MAD-S 1.6, learned from r²SCAN without spin), with D3(BJ) added. From 5 choices of reacting atoms it relaxed 128 poses with the bonds half made, tried to climb from 26 of them to saddles, and drove the bonds from 16 other starts, and found 5 paths, repeats included. The choices were of these sorts: over two bonded atoms; over two atoms that aren't bonded. One of the lowest paths was then tried in DFT. A lower path, or another reaction altogether, may exist. Any barrier between the gas and the path's start wasn't searched for in DFT. Beside those counts, a second search from 40 new starts, with another learned potential, offered DFT two further paths. The lowest product was also sought by a second search, from new starts.", "zero_point_terms": "They are harmonic, from the vibrations of 20 atoms at and around the reacting bonds, with all the others held. DFT's are from central differences of 0.03 Å, which soften the turning of an X–H, so that a free H₂'s or HF's reads up to about 200i cm⁻¹. "}, "known_errors": ["This sort of step hasn't been checked against measurements. Where 17 saddles from the same search were set against experiments, mostly for small molecules on silicon and metals, r²SCAN+rVV10's energy from the gas was off by 0.38 eV on average (70% of their mean size), and too low in 16. These checks, and any counts of repeated searches, are from calculations in our DFT code, another code. The quickest 26 of 28 steps that were searched afresh in both codes had the same sort of outcome, though in one a search found only a part of the path. Their r²SCAN+rVV10 barriers and other energies differed by a mean 0.018 eV (under 2%), and by at most 0.05 eV but for two reaction energies (0.13 and 0.28 eV), whose searches probably found different products. The other 2 weren't compared.", "In a random 44 steps with a whole barrier, a harder search from another seed moved that by a mean 0.04 eV (3%), and lowered no highest saddle by over 0.05 eV, but in two it found only a barrier 0.3 or 0.5 eV (5 or 48%) higher. Of eight with a partial or stray path, it lowered one by 1.05 eV (75% of those barriers' mean). Of 11 with no barrier, it gave a saddle in one. ", "Energies are electronic ones, extrapolated to no smearing, with no zero-point, thermal or entropy terms and no spin–orbit coupling. They hold for this slab and coverage, and the slab's size wasn't varied for this case."], "doubts": ["The slab is undoped, so the field of the crystal's spontaneous polarisation isn't screened by carriers.", "Some of these results are doubtful; see the notes after them."], "reacting_bonds": {"mechanism_searched": "The molecule's Cl goes to Zn. Its H goes to OH, which leaves as H₂O. The proton goes by way of H₂O, which takes it and gives up one of its own.", "site_and_mechanism": "over two bonded atoms", "bonds_to_form": ["Zn91–Cl115", "O117–H116", "O108–H118"], "bonds_to_break": ["Cl115–H116", "O117–H118"], "bonds_free_to_break_or_stay": ["O108–Zn91", "O108–Zn96", "O108–Zn101"]}, "outcome": "No barrier was found along this path. DFT followed it downhill to the reacted state. It starts 0.45 eV below the reactants apart, with the gas's nearest atom 2.8 Å from one of the surface's. The step's largest rise is from the path's end to the products apart.", "values": [{"quantity": "barrier from the path's start to its end", "definition": "No saddle was found, in r²SCAN+rVV10. The other methods didn't test that.", "eV": {"r²SCAN+rVV10": 0.0}}, {"quantity": "largest rise, with further reactions", "definition": "Each method's own largest rise from one state to a later one, between the reactants and the products, among the states that it calculated. In r²SCAN+rVV10 it's from the path's end to the products apart. It isn't that of the equation as written, since other bonds have changed too (in the path's end, Zn96–O117 and O104–H119 formed, and O117–H119 parted).", "eV": null, "withheld_because": ["Once relaxed, the second leaving gas isn't the molecule that is named: it is in several pieces.", "Once relaxed, the second leaving gas doesn't have the bonds of the molecule that is named."]}, {"quantity": "reaction energy", "definition": "The energy of the products apart less that of the reactants apart. It's negative where the step releases energy. The surface after was relaxed from this path's end, and may not be in its lowest form.", "eV": null, "withheld_because": ["Once relaxed, the second leaving gas isn't the molecule that is named: it is in several pieces.", "Once relaxed, the second leaving gas doesn't have the bonds of the molecule that is named."]}, {"quantity": "reaction energy to the lowest product found", "definition": "The same equation's energy, to the lowest product of a separate search over sites and conformers, which a learned potential proposed and DFT relaxed. No path to that product was calculated. This case's series take this value. Its route or site: over two bonded atoms. In it Zn92 is bonded to O85, O80, O83 and O106; Zn95 is bonded to O88, O81, O83 and O107; Zn97 is bonded to O79, O85, O88 and Cl115; Cl115 is bonded to Zn97.", "eV": null, "withheld_because": ["Once relaxed, the second leaving gas isn't the molecule that is named: it is in several pieces.", "Once relaxed, the second leaving gas doesn't have the bonds of the molecule that is named."]}, {"quantity": "reaction energy before anything leaves, with further reactions", "definition": "The energy of the path's end less that of the reactants apart. It isn't that of the equation as written, since other bonds have changed too (in the path's end, Zn96–O117 and O104–H119 formed, and O117–H119 parted).", "eV": {"r²SCAN+rVV10": -3.56, "HSE06-D3(BJ)": -3.61, "rev-vdW-DF2": -3.24, "RPBE": -2.31}, "agreement": "The slab's 3 methods with dispersion agree on the sign, and span 0.37 eV, or 10% of r²SCAN+rVV10's value. RPBE, without dispersion, has the same sign as r²SCAN+rVV10.", "zero_point_term_to_add_eV": {"r²SCAN+rVV10": 0.31}}, {"quantity": "desorption energy of what leaves, with further reactions", "definition": "The energy of the products apart less that of the path's end. It includes the surface's relaxation afterwards, and no barrier to it was searched for. It isn't that of the equation as written, since other bonds have changed too (in the path's end, Zn96–O117 and O104–H119 formed, and O117–H119 parted).", "eV": null, "withheld_because": ["Once relaxed, the second leaving gas isn't the molecule that is named: it is in several pieces.", "Once relaxed, the second leaving gas doesn't have the bonds of the molecule that is named."]}], "notes": ["DFT's first path had no barrier, and ended on the surface, before anything left, at -3.56 eV from the reactants apart in r²SCAN+rVV10. It then tried the proposed paths whose products the potential put lower. That gave a path whose saddles and end reach -3.21 eV. It was less sound or not clearly better, so this record gives the first."], "states": {"about": "All of these are r²SCAN+rVV10's, unless a key names another method. An atom's number is its place in the cell, and a bonded neighbour is any atom within about 1.3 times the sum of the covalent radii, which at a saddle can be a mere contact. Energies count from the surface before the step, with any arriving gas far away. Stiff vibrations are the harmonic ones above 1300 cm⁻¹, of the atoms around the reacting bonds alone. An atom's moment is that within its Voronoi cell. A slab's gap and edges are those of the whole thin slab at its k-points, surface states and underside included, so they aren't the material's own. Where a molecule has no bound empty level, its LUMO is a state of its box. The dipole is the whole cell's, and is positive where its positive end is on top. Bader's charges are from VASP's smooth valence density, in basins that critic2 found, and in tests lay up to 0.23 e from those of our DFT code (about 6% of Si's, and 10% of H's). ", "in_order": [{"state": "the surface before the step", "is": "a minimum", "lengths_Å": {"O108–Zn91": 2.21, "O108–Zn96": 2.2, "O108–Zn101": 2.09}, "stiff_vibrations_per_cm": [3815, 3816, 3816], "bonded_neighbours_Å": {"Zn91": "O87 1.98, O82 2.05, O79 2.06, O105 2.20, O108 2.21", "Zn96": "O89 1.98, O84 2.05, O79 2.06, O104 2.20, O108 2.20", "Zn101": "O89 1.94, O87 1.94, O83 1.95, O108 2.09", "O108": "H114 0.96, Zn101 2.09, Zn96 2.20, Zn91 2.21"}, "bader_charges_e": {"Zn91": 1.32, "Zn96": 1.32, "Zn101": 1.26, "O108": -1.3}, "gap_eV": {"r²SCAN+rVV10": 1.53, "HSE06-D3(BJ)": 2.83}, "band_edges_from_the_vacuum_eV": {"r²SCAN+rVV10": {"highest_filled": -4.23, "lowest_empty": -2.7}, "HSE06-D3(BJ)": {"highest_filled": -5.01, "lowest_empty": -2.18}}, "dipole_e_Å": 0.34}, {"state": "the first arriving gas", "is": "a molecule of HCl", "lengths_Å": {"Cl115–H116": 1.28}, "stiff_vibrations_per_cm": [2979], "bonded_neighbours_Å": {"Cl115": "H116 1.28", "H116": "Cl115 1.28"}, "bader_charges_e": {"Cl115": -0.3, "H116": 0.3}, "homo_lumo_gap_eV": {"r²SCAN+rVV10": 7.79, "HSE06-D3(BJ)": 8.3}}, {"state": "the second arriving gas", "is": "a molecule of H₂O", "lengths_Å": {"O117–H118": 0.96}, "stiff_vibrations_per_cm": [1629, 3778, 3882], "bonded_neighbours_Å": {"O117": "H118 0.96, H119 0.96", "H118": "O117 0.96"}, "bader_charges_e": {"O117": -1.25, "H118": 0.62}, "homo_lumo_gap_eV": {"r²SCAN+rVV10": 7.19, "HSE06-D3(BJ)": 7.95}}, {"state": "the path's start", "is": "no minimum, but the point from which DFT's free relaxation began, as the potential's search placed it", "energy_eV": -0.45, "lengths_Å": {"Zn91–Cl115": 5.08, "O117–H116": 1.76, "O108–H118": 3.35, "Cl115–H116": 1.31, "O117–H118": 0.97, "O108–Zn91": 2.2, "O108–Zn96": 2.25, "O108–Zn101": 2.11}}, {"state": "the path's end", "is": "a minimum", "energy_eV": -3.56, "lengths_Å": {"Zn91–Cl115": 2.5, "O117–H116": 0.96, "O108–H118": 1.0, "Cl115–H116": 3.8, "O117–H118": 1.66, "O108–Zn91": 3.35, "O108–Zn96": 3.53, "O108–Zn101": 2.06}, "stiff_vibrations_per_cm": [1635, 1682, 2486, 3036, 3070, 3786, 3797, 3826], "bonded_neighbours_Å": {"Zn91": "O87 2.02, O82 2.02, O79 2.06, O105 2.17, Cl115 2.50", "Zn96": "O79 1.96, O117 1.98, O89 1.98, O84 2.01", "Zn101": "O83 1.93, O87 1.95, O89 1.96, O108 2.06", "O108": "H114 1.00, H118 1.00, Zn101 2.06", "Cl115": "Zn91 2.50, Zn100 2.61, Zn97 2.68", "H116": "O117 0.96", "O117": "H116 0.96, Zn96 1.98", "H118": "O108 1.00"}, "bader_charges_e": {"Zn91": 1.3, "Zn96": 1.28, "Zn101": 1.27, "O108": -1.36, "Cl115": -0.7, "H116": 0.61, "O117": -1.3, "H118": 0.67}, "gap_eV": {"r²SCAN+rVV10": 1.62, "HSE06-D3(BJ)": 2.93}, "dipole_e_Å": -0.19, "other_bonds_since_the_reactants": "Zn96–O117, Zn97–Cl115, Zn100–Cl115 and O104–H119 formed, and Zn93–O104, Zn94–O105, Zn96–O104 and O117–H119 parted"}, {"state": "the surface after the step", "is": "a minimum", "lengths_Å": {"Zn91–Cl115": 2.44}, "stiff_vibrations_per_cm": [3814, 3823], "bonded_neighbours_Å": {"Zn91": "O82 2.01, O87 2.03, O79 2.10, O105 2.19, Cl115 2.44", "Zn96": "O79 1.96, O89 1.98, O84 1.99, O104 2.10", "Zn101": "O83 1.87, O87 1.88, O89 1.89", "Cl115": "Zn91 2.44, Zn97 2.58"}, "bader_charges_e": {"Zn91": 1.3, "Zn96": 1.28, "Zn101": 1.21, "Cl115": -0.71}, "gap_eV": {"r²SCAN+rVV10": 1.59, "HSE06-D3(BJ)": 2.89}, "band_edges_from_the_vacuum_eV": {"r²SCAN+rVV10": {"highest_filled": -5.0, "lowest_empty": -3.42}, "HSE06-D3(BJ)": {"highest_filled": -5.8, "lowest_empty": -2.91}}, "dipole_e_Å": -0.12, "other_bonds_since_the_reactants": "Zn97–Cl115 formed"}, {"state": "the first leaving gas", "is": "a molecule of H₂O", "lengths_Å": {"O108–H118": 0.96}, "stiff_vibrations_per_cm": [1629, 3778, 3881], "bonded_neighbours_Å": {"O108": "H118 0.96, H114 0.96", "H118": "O108 0.96"}, "bader_charges_e": {"O108": -1.21, "H118": 0.6}, "homo_lumo_gap_eV": {"r²SCAN+rVV10": 7.2, "HSE06-D3(BJ)": 7.96}}, {"state": "the second leaving gas", "is": "a molecule of H₂O", "lengths_Å": {"O117–H116": 0.97}, "stiff_vibrations_per_cm": [3685], "bonded_neighbours_Å": {"H116": "O117 0.97", "O117": "H116 0.97"}, "bader_charges_e": {"H116": 0.59, "O117": -0.59}, "moments_muB": {"molecule": 2.0, "H119": 1.0, "O117": 0.95}, "homo_lumo_gap_eV": {"r²SCAN+rVV10": 2.33, "HSE06-D3(BJ)": 4.02}}]}, "structures": {"about": "Positions in Å of the reacting groups and the atoms that hold them, with the vacuum along +z. The minima and saddles are r²SCAN+rVV10's. The slab is periodic in its plane, so two bonded atoms may be printed a cell apart.", "the path's start": "O79 1.79 -0.04 14.99; O82 1.80 3.19 14.98; O83 -3.78 -0.03 14.98; O84 1.80 -3.26 14.98; O87 -1.05 1.59 14.61; O89 -1.04 -1.64 14.63; Zn91 0.68 1.59 15.60; Zn96 0.69 -1.65 15.58; Zn97 3.72 -0.03 15.33; Zn100 3.71 3.19 15.33; Zn101 -1.86 -0.02 15.32; O104 -0.30 -3.26 16.72; O105 -0.31 3.20 16.72; O108 -0.31 -0.01 16.75; H114 -0.53 0.12 17.67; Cl115 2.73 2.32 20.18; H116 2.29 1.10 20.34; O117 1.63 -0.53 20.42; H118 1.40 -0.79 19.52; H119 0.80 -0.54 20.91", "the path's end": "O79 1.77 -0.02 14.92; O82 1.79 3.36 14.93; O83 -3.81 -0.04 14.86; O84 1.79 -3.40 15.00; O87 -0.89 1.45 14.64; O89 -0.97 -1.68 14.74; Zn91 0.86 1.70 15.61; Zn96 0.87 -1.67 15.46; Zn97 3.68 0.06 15.50; Zn100 3.71 3.17 15.55; Zn101 -1.93 -0.07 15.28; O104 -1.74 -3.20 17.34; O105 -0.63 2.57 16.93; O108 -1.56 0.12 17.30; H114 -1.21 1.06 17.36; Cl115 2.63 1.65 17.38; H116 1.00 -1.71 18.04; O117 0.32 -1.73 17.36; H118 -0.78 -0.49 17.46; H119 -0.87 -2.65 17.48"}, "notes_on_the_results": {"doubts": ["By the path's end, Zn96–O117 and O104–H119 formed, and O117–H119 parted too. The equation doesn't show that, and the energies include it.", "The total spin changes between the path's end and the products apart. The crossing between the spin states wasn't calculated, and may lie higher or slow the step."]}, "run_times": ["search for the step's paths with the learned potential PET-MAD and D3(BJ) (119 atoms): 3,871 s on 16 vCPUs (AMD EPYC).", "starts for a second search with the learned potential PET-MAD and D3(BJ) (119 atoms): 419 s on 8 vCPUs (AMD EPYC).", "searches for saddles and their ends with a learned potential, and not DFT (119 atoms): 142 s on one shared H100.", "single points on a second search's paths with the learned potential PET-MAD and D3(BJ) (119 atoms): 264 s on 4 vCPUs (AMD EPYC).", "r²SCAN+rVV10 relaxation in VASP, with the learned potential PET-MAD choosing the steps, 18 runs (113 to 114 atoms): 628 to 4,763 s each on 32 vCPUs (AMD EPYC, Intel Xeon).", "r²SCAN+rVV10 single point in VASP, after a rough start in RPBE, 23 runs (113 to 119 atoms): 488 to 1,050 s each on 32 vCPUs (AMD EPYC, Intel Xeon).", "r²SCAN+rVV10 relaxation of a molecule in VASP, with the learned potential PET-MAD choosing the steps, 7 runs (2 to 3 atoms): 57 to 3,422 s each on 8 vCPUs (AMD EPYC).", "r²SCAN+rVV10 single point of a molecule in VASP, after a rough start in RPBE, 7 runs (2 to 3 atoms): 87 to 2,409 s each on 8 vCPUs (AMD EPYC, Intel Xeon).", "r²SCAN+rVV10 search for saddles and their ends in VASP, with the learned potential PET-MAD choosing the steps, 2 runs (119 atoms): 5,400 to 6,286 s each on 32 vCPUs (AMD EPYC).", "search for the lowest product with the learned potential PET-MAD and D3(BJ), 2 runs (116 to 119 atoms): 329 to 420 s each on 16 vCPUs (AMD EPYC).", "first guesses at the step's saddles with the learned potential PET-MAD and D3(BJ) (116 atoms): 291 s on 16 vCPUs (AMD EPYC).", "relaxations with a learned potential, and not DFT (113 atoms): 20 s on one shared H100.", "checks of the proposed structures with the learned potential PET-MAD and D3(BJ) (116 atoms): 28 s on 8 vCPUs (AMD EPYC).", "relaxations with the learned potential PET-MAD and D3(BJ) (113 atoms): 48 s on 8 vCPUs (AMD EPYC).", "rev-vdW-DF2 single point in VASP, after a rough start in RPBE, 10 runs (113 to 119 atoms): 480 to 1,117 s each on 16 vCPUs (AMD EPYC, Intel Xeon).", "RPBE single point in VASP, after a rough start in RPBE, 10 runs (113 to 119 atoms): 396 to 917 s each on 16 vCPUs (AMD EPYC, Intel Xeon).", "HSE06-D3(BJ) single point in VASP, after a rough start in RPBE, 10 runs (113 to 119 atoms): 770 to 1,178 s each on 32 vCPUs (AMD EPYC, Intel Xeon).", "rev-vdW-DF2 single point of a molecule in VASP, after a rough start in RPBE, 6 runs (2 to 3 atoms): 38 to 1,392 s each on 8 vCPUs (AMD EPYC, Intel Xeon).", "RPBE single point of a molecule in VASP, after a rough start in RPBE, 6 runs (2 to 3 atoms): 19 to 545 s each on 8 vCPUs (AMD EPYC, Intel Xeon).", "HSE06-D3(BJ) single point of a molecule in VASP, after a rough start in RPBE, 6 runs (2 to 3 atoms): 25 to 411 s each on 8 vCPUs (AMD EPYC, Intel Xeon).", "r²SCAN+rVV10 force constants by finite differences in VASP, 8 runs (113 to 119 atoms): 15,322 to 33,477 s each on 32 vCPUs (AMD EPYC, Intel Xeon).", "r²SCAN+rVV10 force constants by finite differences in VASP, 6 runs (2 to 3 atoms): 359 to 3,635 s each on 8 vCPUs (AMD EPYC, Intel Xeon)."]}